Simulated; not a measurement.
{"formula": "BaZnO2", "space_group": "P3_121", "property": "surface energy and band edges", "of": {"face": "(0 1 -1 2)", "termination": "O, with O at 0.32 Å and Zn at 1.05 Å beneath it as cut"}, "method": {"name": "r²SCAN on a slab, with HSE06 for the band edges that are marked so", "program": "dft", "known_error": "In our tests on ten faces, ionisation energies were on average 0.4 eV off in HSE06 and 0.8 in r²SCAN, and up to 1.1 and 1.7 too low (MgO), and seven faces' affinities 0.3 and 0.4 eV off on average, and up to 0.9 and 1.2; the surface energy is untested."}, "notes": ["The band edges are the crystal's own, and leave out the face's states in the gap.", "The cut breaks 16.7 Ba–O (2.66 to 3.27 Å) and 5.6 Zn–O (2.02 Å) bonds per nm², for the two new faces together.", "The slab is bare and stoichiometric. A learned potential (PET-OMat) chose its cut and starting positions, from which r²SCAN relaxed it, with its middle held. A reconstruction may have been missed.", "The remaining notes are on the crystal's structure and ground state.", "The gap in r²SCAN is typically 20 to 30% too narrow, by our tests."], "structure": {"cell": {"a": 5.881, "c": 6.729}, "sites": [["Ba", "3a", 0.346, 0, "1/3"], ["Zn", "3b", 0.4162, 0, "5/6"], ["O", "6c", 0.1272, 0.7036, 0.9593]], "relaxed_in": "r²SCAN", "starting_structure": "a measured one from the Crystallography Open Database", "slab": {"atoms": 72, "thickness_A": 16.8, "surface_cell": {"a": 5.88, "b": 12.21, "gamma": 90.0}}}, "values": {"surface_energy_J_per_m2": 0.85, "ionisation_energy_eV": 5.07, "electron_affinity_eV": 2.22, "ionisation_energy_hse06_eV": 5.84, "electron_affinity_hse06_eV": 1.9, "gap_at_face_eV": 2.29, "filled_surface_states_above_valence_top_eV": 0.56, "tensile_surface_stress_averaged_over_directions_N_per_m": -0.3, "outer_atoms_move_out_from_slab_middle_A": {"O": -0.29}}, "ground_state": {"method": "r²SCAN", "program": "dft", "energy_above_hull_meV_per_atom": 0, "magnetic_order": "none"}, "run_times": {"this_property": ["The learned potential PET-OMat, screening and relaxations of candidate slabs, 3 runs (at most 128 atoms): from 47 s (1 face) to 6.4 min (12 faces) on 16 vCPUs, summing to 8.6 min.", "r²SCAN relaxation in a fixed cell, 8 runs (cell with vacuum): from 68 s (36 atoms, 9 k-points, 7 steps) to 9.6 min (72 atoms, 6 k-points, 6 steps) on 16 vCPUs, summing to 31 min.", "r²SCAN single point, 12 runs (cell with vacuum): from 18 s (36 atoms, 12 k-points) to 2.4 min (72 atoms, 8 k-points) on 16 vCPUs (AMD EPYC), summing to 8.1 min.", "r²SCAN single point, 6 runs: from 8 s (12 atoms, 60 k-points) to 43 s (48 atoms, 3 k-points, cell with vacuum) on 4 vCPUs, summing to 2.6 min.", "r²SCAN single point with band energies, 4 runs (cell with vacuum): from 1.7 min (48 atoms, 12 k-points, bands at 29 k-points) to 4.1 min (72 atoms, 8 k-points, bands at 22 k-points) on 16 vCPUs, summing to 13 min.", "r²SCAN single point with band energies, 2 runs (12 atoms, bands at 1 k-point): 4 s (4×4×4 k-mesh) and 7 s (36 k-points) on 4 vCPUs.", "HSE06 single point with band energies (12 atoms, 4×4×4 k-mesh, bands at 1 k-point): 1.7 min on 16 vCPUs (Intel Xeon).", "HSE06 single point, 4 runs (cell with vacuum): from 4.5 min (36 atoms, 6 k-points) to 12 min (48 atoms, 6 k-points) on 16 vCPUs, summing to 32 min.", "Together these used 25 vCPU-hours.", "These runs were for 4 cuts of its faces together."]}}